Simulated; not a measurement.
{"formula": "PrNiC2", "space_group": "Amm2", "property": "plasma frequency and Fermi velocity", "method": {"name": "r²SCAN", "program": "Our DFT code and BoltzTraP2 26.3.1", "known_error": "In our tests on 28 metals, its plasma frequencies missed the measured ones by 13% in the median and were mostly too high, most of all in the magnets Fe and FeSn, at 1.7 and 2.6 times the measured."}, "notes": ["BoltzTraP2 interpolated the bands from 620 irreducible k-points. The sums over the Fermi surface are at 300 K, without spin–orbit coupling. The plasma frequency is Drude's, unscreened. All electrons are taken to have one mean free path λ, which isn't calculated. Correlations that make electrons heavier are left out.", "The remaining notes are on the crystal's structure and ground state.", "Pr is calculated as trivalent, with its 4f electrons held in the core, so their moment and levels are left out. Its PAW file is pslibrary's, regenerated with an added f projector that was set by agreement with VASP."], "structure": {"cell": {"a": 3.919, "b": 4.517, "c": 6.108}, "sites": [["Pr", "2a", 0, 0, 0], ["Ni", "2b", 0.5, 0, 0.3881], ["C", "4e", 0.5, 0.1501, 0.6976]], "relaxed_in": "r²SCAN", "starting_structure": "a calculated one from the Materials Project"}, "values": {"plasma_frequency_eV": 3.16, "rms_fermi_velocity_1e5_m_per_s": 3.5, "resistivity_times_mean_free_path_1e-16_ohm_m2": 18.6, "lowest_plasma_frequency_eV": 2.39, "highest_plasma_frequency_eV": 4.09, "resistivity_times_mean_free_path_along_best_axis_1e-16_ohm_m2": 11.3, "resistivity_times_mean_free_path_along_worst_axis_1e-16_ohm_m2": 33.2}, "ground_state": {"method": "r²SCAN", "program": "our DFT code", "energy_above_hull_meV_per_atom": 0, "magnetic_order_without_4f_moments": "none"}, "notes_on_the_results": {"notes": ["The plasma frequency is 4.09 eV along a, 2.74 along b and 2.39 along c, with a root mean square of 3.16.", "The resistivity times λ is 11.3 × 10⁻¹⁶ Ω m² along a, 23.6 along b and 33.2 along c, with a harmonic mean of 18.6."]}, "run_times": {"this_property": ["Our DFT code, r²SCAN single point with band energies, 3 runs (4 atoms, 810 k-points): from 11 s (bands at 224 k-points) to 16 s (bands at 620 k-points) on 4 vCPUs (AMD EPYC), summing to 41 s.", "BoltzTraP2, band interpolation and Boltzmann transport, 2 runs (4 atoms, 2 bands): 2 s (224 irreducible k-points) and 3 s (620 irreducible k-points) on 4 vCPUs (AMD EPYC).", "Together these used 3.1 vCPU-minutes."]}}